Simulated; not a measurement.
{"formula": "Bi3O4F", "space_group": "C2/m", "property": "Bader charges", "method": {"name": "r²SCAN+rVV10, with Bader's analysis of the density", "program": "our DFT code", "known_error": "In our tests on over 100 crystals, our DFT code's and VASP's mean charges of an element differed by 0.01 e in the median, and by about 0.3 e at most, in perchlorates, where our DFT code's match a calculation with all the electrons."}, "notes": ["Sites are numbered by element in the order of the structure's list, and are given only where an element's atoms differ by 0.05 e or more.", "A Bader charge is not an oxidation state: in a salt it's usually smaller, and in an alloy it also counts how the atoms share the space.", "Our own script averages the atoms' charges, and gives any maximum of the density on a bond between two like atoms of a non-metal or metalloid to those atoms.", "The values leave out spin–orbit coupling.", "The remaining notes are on the crystal's structure and ground state.", "Without spin–orbit coupling, a wide gap in r²SCAN+rVV10 of an oxide of Bi is typically within about 10% of the measured edge of absorption.", "With spin–orbit coupling a gap in r²SCAN+rVV10 is usually too narrow, so it needn't be nearer the real one than the gap without."], "caution": "The crystal's structure or ground state is in some doubt; see the notes after the results.", "values": {"mean_charges_e": {"Bi": 1.9, "O": -1.22, "F": -0.83}, "charges_of_unlike_sites_e": {"O1": -1.18, "O2": -1.27, "O3": -1.25, "O4": -1.19}, "mean_basin_volumes_Å3": {"Bi": 19.0, "O": 14.6, "F": 14.8}}, "structure": {"cell": {"a": 16.541, "b": 3.508, "c": 9.847, "beta": 114}, "sites": [["Bi", "4i", 0.0896, 0, 0.4562], ["Bi", "4i", 0.141, 0, 0.9105], ["Bi", "4i", 0.3063, 0, 0.7458], ["O", "4i", 0.109, 0, 0.2571], ["O", "4i", 0.2543, 0, 0.1205], ["O", "4i", 0.3238, 0, 0.4931], ["O", "4i", 0.3907, 0, 0.9805], ["F", "4i", 0.4763, 0, 0.3272]], "relaxed_in": "r²SCAN+rVV10", "starting_structure": "a calculated one from the Materials Project"}, "ground_state": {"method": "r²SCAN+rVV10", "program": "our DFT code", "energy_above_hull_meV_per_atom": 109, "magnetic_order": "none"}, "notes_on_the_results": {"notes": ["The remaining notes are on the crystal's structure and ground state.", "Another structure of this formula, one from the Materials Project in space group P2/c, lies 77 meV per atom below the crystal."]}, "run_times": {"this_property": ["Our DFT code, r²SCAN+rVV10 single point with Bader charges (16 atoms, 144 k-points): 10 s on 16 vCPUs (Intel Xeon)."]}}